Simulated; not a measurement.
{"formula": "Rb2SiO3", "space_group": "P2_1/c", "property": "electric field gradients and quadrupole couplings", "method": {"name": "r²SCAN", "program": "dft", "known_error": "In our tests on 74 crystals, 83 quadrupole couplings of various elements lay typically 10% from the measured ones, and within 25% four times in five, though small ones can be far off."}, "notes": ["The gradients are for atoms at rest. Vzz is the tensor's principal value of largest size. A coupling is the size of eQVzz/h, for the isotope's tabulated quadrupole moment Q (Stone, IAEA, INDC(NDS)-0833, 2021). A site's number counts its element's sites in the structure's order.", "The remaining notes are on the crystal's structure and ground state.", "The gap in r²SCAN is typically 20 to 30% too narrow, by our tests."], "caution": "Some of these results are doubtful; see the notes after them.", "structure": {"cell": {"a": 6.528, "b": 13.294, "c": 16.369, "beta": 107.73}, "sites": [["Rb", "4e", 0.006, 0.1105, 0.4167], ["Rb", "4e", 0.1091, 0.1205, 0.8629], ["Rb", "4e", 0.1273, 0.6937, 0.3038], ["Rb", "4e", 0.2787, 0.5858, 0.5302], ["Rb", "4e", 0.3457, 0.5106, 0.7801], ["Rb", "4e", 0.4385, 0.6528, 0.9937], ["Si", "4e", 0.1681, 0.1271, 0.6356], ["Si", "4e", 0.2715, 0.1522, 0.1045], ["Si", "4e", 0.4563, 0.2447, 0.2834], ["O", "4e", 0.0598, 0.5938, 0.8552], ["O", "4e", 0.1061, 0.0652, 0.1113], ["O", "4e", 0.1341, 0.2391, 0.5853], ["O", "4e", 0.2785, 0.0511, 0.5855], ["O", "4e", 0.2981, 0.7305, 0.6643], ["O", "4e", 0.3086, 0.1969, 0.336], ["O", "4e", 0.3355, 0.1505, 0.7342], ["O", "4e", 0.3982, 0.1344, 0.036], ["O", "4e", 0.4534, 0.1695, 0.2009]], "relaxed_in": "r²SCAN", "starting_structure": "a measured one from the Crystallography Open Database"}, "values": {"sites": {"Rb1": {"Vzz_1e21_V_per_m2": -5.1, "asymmetry": 0.68, "Vzz_axis": "at 38° to its shortest bond (to O)", "isotope": "87Rb", "quadrupole_coupling_size_MHz": 16.5, "highest_NQR_line_MHz": 8.84}, "Rb2": {"Vzz_1e21_V_per_m2": -5.3, "asymmetry": 1.0, "isotope": "87Rb", "quadrupole_coupling_size_MHz": 17.1, "highest_NQR_line_MHz": 9.87}, "Rb3": {"Vzz_1e21_V_per_m2": -9.14, "asymmetry": 0.46, "Vzz_axis": "at 21° to its shortest bond (to O)", "isotope": "87Rb", "quadrupole_coupling_size_MHz": 29.5, "highest_NQR_line_MHz": 15.3}, "Rb4": {"Vzz_1e21_V_per_m2": 5.0, "asymmetry": 1.0, "isotope": "87Rb", "quadrupole_coupling_size_MHz": 16.1, "highest_NQR_line_MHz": 9.31}, "Rb5": {"Vzz_1e21_V_per_m2": -4.18, "asymmetry": 0.9, "Vzz_axis": "at 67° to its shortest bond (to O)", "isotope": "87Rb", "quadrupole_coupling_size_MHz": 13.5, "highest_NQR_line_MHz": 7.6}, "Rb6": {"Vzz_1e21_V_per_m2": -7.54, "asymmetry": 0.57, "Vzz_axis": "at 15° to its shortest bond (to O)", "isotope": "87Rb", "quadrupole_coupling_size_MHz": 24.3, "highest_NQR_line_MHz": 12.8}, "Si1": {"Vzz_1e21_V_per_m2": -4.48, "asymmetry": 0.87}, "Si2": {"Vzz_1e21_V_per_m2": -4.3, "asymmetry": 0.92}, "Si3": {"Vzz_1e21_V_per_m2": -4.36, "asymmetry": 0.9}, "O1": {"Vzz_1e21_V_per_m2": 3.38, "asymmetry": 0.19, "isotope": "17O", "quadrupole_coupling_size_MHz": 2.09, "highest_NQR_line_MHz": 0.624}, "O2": {"Vzz_1e21_V_per_m2": 4.36, "asymmetry": 0.16, "isotope": "17O", "quadrupole_coupling_size_MHz": 2.7, "highest_NQR_line_MHz": 0.805}, "O3": {"Vzz_1e21_V_per_m2": 7.25, "asymmetry": 0.51, "isotope": "17O", "quadrupole_coupling_size_MHz": 4.49, "highest_NQR_line_MHz": 1.29}, "O4": {"Vzz_1e21_V_per_m2": 4.51, "asymmetry": 0.13, "isotope": "17O", "quadrupole_coupling_size_MHz": 2.79, "highest_NQR_line_MHz": 0.834}, "O5": {"Vzz_1e21_V_per_m2": 3.93, "asymmetry": 0.12, "isotope": "17O", "quadrupole_coupling_size_MHz": 2.43, "highest_NQR_line_MHz": 0.728}, "O6": {"Vzz_1e21_V_per_m2": 4.2, "asymmetry": 0.06, "isotope": "17O", "quadrupole_coupling_size_MHz": 2.6, "highest_NQR_line_MHz": 0.779}, "O7": {"Vzz_1e21_V_per_m2": 7.65, "asymmetry": 0.46, "isotope": "17O", "quadrupole_coupling_size_MHz": 4.74, "highest_NQR_line_MHz": 1.37}, "O8": {"Vzz_1e21_V_per_m2": 3.35, "asymmetry": 0.12, "isotope": "17O", "quadrupole_coupling_size_MHz": 2.07, "highest_NQR_line_MHz": 0.62}, "O9": {"Vzz_1e21_V_per_m2": 7.48, "asymmetry": 0.41, "isotope": "17O", "quadrupole_coupling_size_MHz": 4.63, "highest_NQR_line_MHz": 1.35}}}, "ground_state": {"method": "r²SCAN", "program": "dft", "energy_above_hull_meV_per_atom": 0, "magnetic_order": "none"}, "notes_on_the_results": {"notes": ["Where the asymmetry is near 1, Vzz's sign and axis say little."]}, "run_times": {"this_property": ["r²SCAN single point with electric field gradients (72 atoms, 45 k-points): 51 s on 16 vCPUs (AMD EPYC)."]}}